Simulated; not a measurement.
{"formula": "C7H7NO3", "space_group": "P-1", "property": "band gap under pressure", "method": {"name": "r²SCAN+rVV10, from cells of slightly less and more volume with the shape and atoms relaxed, at 0 K", "program": "dft", "known_error": "In our tests of r²SCAN on nine mostly stiff crystals without moments, the gap's dE/d ln V was on average 1.0 eV from the measured one and its dE/dP 7 meV per GPa, though a soft crystal's error per GPa can be many times that."}, "notes": ["Its molecules, chains or layers are only weakly bound to one another, so the modulus, and any slope per GPa, is rough.", "The remaining notes are on the crystal's structure and ground state.", "In a crystal of molecules, the gap in r²SCAN+rVV10 was typically 35 to 45% narrower than by G₀W₀ in our tests."], "structure": {"cell": {"a": 6.127, "b": 7.178, "c": 7.694, "alpha": 111.05, "beta": 93.26, "gamma": 92.07}, "sites": [["C", "2i", 0.0645, 0.1641, 0.2921], ["C", "2i", 0.0766, 0.6753, 0.3491], ["C", "2i", 0.1273, 0.2445, 0.6195], ["C", "2i", 0.1412, 0.756, 0.6808], ["C", "2i", 0.2004, 0.1631, 0.4411], ["C", "2i", 0.2106, 0.6764, 0.5004], ["C", "2i", 0.2826, 0.7577, 0.8468], ["H", "2i", 0.1201, 0.1057, 0.1523], ["H", "2i", 0.1281, 0.6131, 0.2086], ["H", "2i", 0.1809, 0.7117, 0.9395], ["H", "2i", 0.3596, 0.1018, 0.4214], ["H", "2i", 0.3445, 0.9131, 0.9265], ["H", "2i", 0.368, 0.6117, 0.4776], ["H", "2i", 0.4362, 0.3411, 0.1048], ["O", "2i", 0.2007, 0.3183, 0.9349], ["O", "2i", 0.4463, 0.1724, 0.7503], ["O", "2i", 0.4568, 0.6322, 0.7893], ["N", "2i", 0.2675, 0.245, 0.7763]], "relaxed_in": "r²SCAN+rVV10", "starting_structure": "a measured one from the Crystallography Open Database"}, "values": {"gap_slope_with_pressure_meV_per_GPa": -119, "gap_slope_with_log_volume_eV": 1.79, "least_direct_gap_slope_with_log_volume_eV": 1.49, "hydrostatic_bulk_modulus_GPa": 15.0}, "ground_state": {"method": "r²SCAN+rVV10", "program": "dft", "energy_above_hull_meV_per_atom": 388, "band_gap_eV": 2.18, "magnetic_order": "none"}, "notes_on_the_results": {"notes": ["With 2% less and more volume (steps of 0.02 in ln V), and the shape and atoms relaxed, the pressure changes by +0.33 and −0.27 GPa, which is a bulk modulus of 15.0 GPa. Each 1% of volume changes a by 0.19%, b by 0.47% and c by 0.29%, and the angles too.", "The r²SCAN+rVV10 gap changes by −36 meV when squeezed and by +35 meV when stretched, so dE/d ln V is 1.79 eV and dE/dP is −119.0 meV per GPa.", "The least direct gap changes by −30 meV when squeezed and by +29 meV when stretched, so its dE/d ln V is 1.49 eV and its dE/dP is −98.9 meV per GPa.", "The remaining notes are on the crystal's structure and ground state.", "Its volume ends 6% smaller than in the measured structure from which it began. The calculation leaves out thermal and zero-point expansion."]}, "run_times": {"this_property": ["r²SCAN+rVV10 relaxation in a fixed cell, 11 runs (36 atoms, 120 k-points): from 15 s (4 steps) to 86 s (9 steps) on 16 vCPUs, summing to 6.7 min.", "r²SCAN+rVV10 single point with band energies, 3 runs (36 atoms, 36 k-points, bands at 80 k-points): 15 to 20 s each on 16 vCPUs (Intel Xeon), summing to 52 s.", "Together these used 2.0 vCPU-hours."]}}